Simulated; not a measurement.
{"formula": "AgZn2Te3", "space_group": "Cc", "property": "relaxed structure and formation energy", "method": {"name": "r²SCAN+rVV10", "program": "dft"}, "notes": ["A learned potential took the relaxation's first steps, and DFT finished it. No distortion of lower symmetry was looked for, except any that an order of spins or orbitals brings, so the crystal may be unstable against one.", "The values with spin–orbit coupling rest on a further run, with no atom moved. All the others leave it out.", "The hull is built from a list of measured and predicted phases of these elements, in the same method. Most of those were relaxed by a learned potential and then loosely by DFT, which in a few left the potential's cell as it was.", "In our tests the cohesive energies of 22 transition metals missed by 0.4 eV per atom on average, and a compound carries its elements' errors in proportion.", "The states at the Fermi level are averaged over about 0.1 eV.", "A label such as Zn1 counts that element's sites, in the structure's order.", "The formation energy is relative to fcc Ag, hcp Zn and trigonal Te.", "Our list of phases has no other structure of this formula, so none was compared."], "structure": {"cell": {"a": 7.536, "b": 13.097, "c": 7.398, "beta": 108.9}, "sites": [["Ag", "4a", 0, 0.0826, 0], ["Zn", "4a", 0.0002, 0.2526, 0.5048], ["Zn", "4a", 0.4982, 0.0833, 0.5038], ["Te", "4a", 0.1161, 0.4182, 0.378], ["Te", "4a", 0.1325, 0.0898, 0.3879], ["Te", "4a", 0.1316, 0.2556, 0.8804]], "relaxed_in": "r²SCAN+rVV10", "before_relaxation": {"source": "a calculated one from the Alexandria database", "space_group": "Cc", "cell": {"a": 7.653, "b": 13.291, "c": 7.53, "beta": 109.04}, "sites": [["Ag", "4a", 0, 0.0839, 0], ["Zn", "4a", 0.0003, 0.2518, 0.5023], ["Zn", "4a", 0.4978, 0.0826, 0.5016], ["Te", "4a", 0.1166, 0.4177, 0.3758], ["Te", "4a", 0.1315, 0.0882, 0.3867], ["Te", "4a", 0.1307, 0.2559, 0.8779]]}}, "values": {"formation_energy_eV_per_atom": -0.298, "energy_above_hull_meV_per_atom": 79, "cohesive_energy_eV_per_atom": 2.64, "band_gap_eV": 0.0, "states_at_fermi_level_per_eV_per_atom": 0.44, "unenhanced_sommerfeld_coefficient_mJ_per_K2_per_mol_of_atoms": 1.03, "density_g_per_cm3": 5.98, "volume_Å3_per_atom": 28.78, "magnetic_order": "none", "formation_energy_with_spin_orbit_eV_per_atom": -0.298, "band_gap_with_spin_orbit_eV": 0.0, "states_at_fermi_level_with_spin_orbit_per_eV_per_atom": 0.44, "dimensions_of_bonding": 3, "is_polar": true, "nearest_neighbours_Å": {"Zn–Te": 2.61, "Ag–Te": 2.71}, "neighbours": {"Ag": "4 Te at 2.71 to 2.74 Å [AgTe₄ tetrahedron, angles 105 to 113°]", "Zn1": "4 Te (2 at 2.62 and 2 at 2.63 Å) [ZnTe₄ tetrahedron]", "Zn2": "4 Te (1 at 2.61, 2 at 2.62 and 1 at 2.63 Å) [ZnTe₄ tetrahedron]", "Te1": "3 Zn at 2.62 Å and 1 Ag at 2.74 Å", "Te2": "2 Zn at 2.61 and 2.62 Å and 2 Ag at 2.71 and 2.72 Å", "Te3": "3 Zn at 2.63 Å and 1 Ag at 2.73 Å"}, "lowest_mixture_of_other_formulas": [{"formula": "ZnTe", "space_group": "F-43m", "share_of_atoms": 0.667, "formation_energy_eV_per_atom": -0.534, "structure_is_from": "the Materials Project"}, {"formula": "Ag2Te", "space_group": "P2_1/c", "share_of_atoms": 0.25, "formation_energy_eV_per_atom": -0.081, "structure_is_from": "the Materials Project"}, {"formula": "Te", "share_of_atoms": 0.083}], "energy_above_that_mixture_meV_per_atom": 79}, "notes_on_the_results": {"notes": ["Through its 4 Te, Ag shares corners with 2 Ag (Ag–Te–Ag 104°) and 10 Zn. Through its 4 Te, each Zn shares corners with 5 Ag and 7 Zn (Zn–Te–Zn 109 to 113°).", "No lower state came from starting with parallel spins."], "on_the_method": {"known_error": "On compounds with a large volume per atom in our tests, it missed measured formation enthalpies by 0.06 eV per atom and volumes by 1.7% on average. Its competing phases and elements may have used any of our builds. Put on one zero, their energies agreed within 0.13 meV per atom in nine of ten, but about one magnetic run in fifty ended in another state."}}, "run_times": {"relaxation_and_ground_state": ["The learned potential PET-MAD, first guess at the structure, which DFT may not use (12 atoms): 11 s on 4 vCPUs (AMD EPYC).", "r²SCAN+rVV10 single point (12 atoms, 3×3×3 k-mesh, spin-polarised): 28 s on 4 vCPUs (AMD EPYC).", "r²SCAN+rVV10 single point, 4 runs (12 atoms): from 10 s (96 k-points, light settings) to 23 s (288 k-points) on 16 vCPUs (AMD EPYC), summing to 68 s.", "r²SCAN+rVV10 relaxation (12 atoms, 5×5×5 k-mesh, 4 steps): 23 s on 16 vCPUs (AMD EPYC).", "r²SCAN+rVV10 single point with band energies (12 atoms, 135 k-points, bands at 211 k-points): 38 s on 16 vCPUs (AMD EPYC).", "r²SCAN+rVV10 single point with density of states (12 atoms, 4×4×4 k-mesh, 8×8×8 k-mesh for the density of states): 24 s on 16 vCPUs (AMD EPYC).", "r²SCAN+rVV10+SOC single point with density of states (12 atoms, 4×4×4 k-mesh, 8×8×8 k-mesh for the density of states): 79 s on 16 vCPUs (AMD EPYC).", "Together these used 64 vCPU-minutes."]}}